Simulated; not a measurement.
{"formula": "Ba2CaAl2As4", "space_group": "C2/m", "property": "electric field gradients and quadrupole couplings", "method": {"name": "r²SCAN+rVV10", "program": "dft", "known_error": "In our tests on 74 crystals, 83 quadrupole couplings of various elements lay typically 10% from the measured ones, and within 25% four times in five, though small ones can be far off."}, "notes": ["The gradients are for atoms at rest. Vzz is the tensor's principal value of largest size. A coupling is the size of eQVzz/h, for the isotope's tabulated quadrupole moment Q (Stone, IAEA, INDC(NDS)-0833, 2021). A site's number counts its element's sites in the structure's order."], "caution": "The crystal's structure or ground state is in some doubt; see the notes after the results.", "structure": {"cell": {"a": 15.914, "b": 4.129, "c": 7.767, "beta": 109.65}, "sites": [["Ba", "4i", 0.1235, 0, 0.5445], ["Ca", "2a", 0, 0, 0], ["Al", "4i", 0.3296, 0, 0.0231], ["As", "4i", 0.2106, 0, 0.181], ["As", "4i", 0.475, 0, 0.2502]], "relaxed_in": "r²SCAN+rVV10", "starting_structure": "a calculated one from the Alexandria database"}, "values": {"sites": {"Ba": {"Vzz_1e21_V_per_m2": -2.99, "asymmetry": 0.05, "isotope": "137Ba", "quadrupole_coupling_size_MHz": 17.1, "highest_NQR_line_MHz": 8.54}, "Ca": {"Vzz_1e21_V_per_m2": 3.81, "asymmetry": 0.03, "isotope": "43Ca", "quadrupole_coupling_size_MHz": 3.76, "highest_NQR_line_MHz": 0.806}, "Al": {"Vzz_1e21_V_per_m2": -1.74, "asymmetry": 0.27, "isotope": "27Al", "quadrupole_coupling_size_MHz": 6.16, "highest_NQR_line_MHz": 1.82}, "As1": {"Vzz_1e21_V_per_m2": -5.57, "asymmetry": 0.74, "Vzz_axis": "at 65° to its shortest bond (to Al)", "isotope": "75As", "quadrupole_coupling_size_MHz": 41.9, "highest_NQR_line_MHz": 22.8}, "As2": {"Vzz_1e21_V_per_m2": 11.3, "asymmetry": 0.16, "Vzz_axis": "towards a neighbouring Al", "isotope": "75As", "quadrupole_coupling_size_MHz": 85.3, "highest_NQR_line_MHz": 42.8}}}, "ground_state": {"method": "r²SCAN+rVV10", "program": "dft", "energy_above_hull_meV_per_atom": 5, "magnetic_order": "none"}, "notes_on_the_results": {"notes": ["By Löwdin's projections, As1's p orbital along the axis of Vzz holds 1.38 electrons, and the two across it 1.29 each on average; As2's p orbital along the axis of Vzz holds 1.21 electrons, and the two across it 1.41 each on average. These counts move charge from anions to cations, so they compare only between sites with like neighbours, and to about 0.03 electron. In our tests such counts followed large changes of a gradient, but not always those of about 10%.", "The remaining notes are on the crystal's structure and ground state.", "At its size, the gap in r²SCAN+rVV10 is typically 20 to 40% too narrow, by our tests, and can be under half the real one."]}, "run_times": {"this_property": ["r²SCAN+rVV10 single point with electric field gradients (9 atoms, 160 k-points): 20 s on 4 vCPUs (AMD EPYC).", "r²SCAN+rVV10 single point (9 atoms, 160 k-points): 24 s on 4 vCPUs (AMD EPYC).", "Together these used 2.9 vCPU-minutes."]}}